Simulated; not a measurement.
{"formula": "CsPbI3", "space_group": "Pnma", "property": "relaxed structure and ground state", "method": {"name": "LAK", "program": "VASP 6.6.1", "in_general": "The crystal is relaxed with density functional theory in VASP, a plane-wave PAW code, using LAK, a meta-GGA functional, with spin. DFT starts from a learned potential's guess (PET-MAD or PET-OMat) where that lies near the starting structure, and from the starting structure too where the guess goes far. A few collinear magnetic orders are tried wherever a moment survives, and the relaxation keeps the starting symmetry unless such an order lowers it. All this is at 0 K, for perfectly ordered crystals, without zero-point energy, spin–orbit coupling, a Hubbard U or long-range dispersion forces. VASP gives the energies, forces and stresses, and our own optimiser moves the atoms and the cell, with the stress corrected for the finite cutoff.", "caveats": ["Spin–orbit coupling, which is left out, may narrow this gap. In our tests on 186 insulators with lead, pooled over methods from PBE and r²SCAN to hybrids and G₀W₀, it took 0.3 eV off the gap in the median, and up to 1.4.", "Two forms have this group. This is the black perovskite, and the yellow form is calculated apart."]}, "structure": {"cell": {"a": 9.263, "b": 12.672, "c": 8.531}, "sites": [["Cs", "4c", 0.0901, 0.25, 0.4642], ["Pb", "4a", 0, 0, 0], ["I", "4c", 0.4901, 0.25, 0.5946], ["I", "8d", 0.1904, 0.5446, 0.6805]], "relaxed_in": "LAK", "starting_structure": "a measured one from the Crystallography Open Database", "before_relaxation": {"space_group": "Pnma", "cell": {"a": 8.864, "b": 12.484, "c": 8.578}, "sites": [["Cs", "4c", 0.0616, 0.25, 0.4799], ["Pb", "4a", 0, 0, 0], ["I", "4c", 0.497, 0.25, 0.5646], ["I", "8d", 0.1987, 0.5327, 0.6955]]}}, "values": {"volume_Å3_per_atom": 50.07, "density_g_per_cm3": 4.78, "formation_energy_eV_per_atom": -1.178, "band_gap_eV": 2.4, "least_direct_gap_eV": 2.4, "magnetic_order": "none"}, "measured": ["Measured at 295 K: a = 8.864 Å, b = 12.484 Å and c = 8.578 Å (Straus et al., Journal of the American Chemical Society, 2019; COD 4127359). The relaxed volume is 5.5% larger. In the measured cell, the relaxed fractional coordinates put every atom within 0.29 Å of its measured place."], "notes_on_the_results": {"notes": ["Relaxed CsPbI₃: space group Pnma, 20 atoms in the primitive cell, 50.07 Å³ per atom, 4.78 g/cm³", "Neighbours: Cs has 8 I at 3.87 to 4.27 Å [1 more I at 4.86 Å]. Pb has 6 I (2 at 3.27 and 4 at 3.30 Å) [PbI₆ octahedron]. I1 has 2 Pb at 3.27 Å (151° apart) and 2 Cs at 3.87 and 3.88 Å. I2 has 2 Pb at 3.30 Å (145° apart) and 3 Cs (1 at 3.88, 1 at 4.10 and 1 at 4.27 Å).", "DFT ends in this structure both from the starting structure and from a learned potential's guess.", "Formation energy: −1.178 eV per atom, from bcc Cs (space group Im-3m), fcc Pb (space group Fm-3m) and solid I₂ (space group Cmce).", "Magnetism: no moments survive from a start with parallel spins.", "Band gap (LAK): 2.40 eV, direct, at Γ. Spin–orbit coupling, which is left out, may narrow this gap. In our tests on 186 insulators with lead, pooled over methods from PBE and r²SCAN to hybrids and G₀W₀, it took 0.3 eV off the gap in the median, and up to 1.4."]}, "run_times": {"this_calculation": ["VASP, LAK single point, 2 runs (20 atoms, 8 k-points, spin-polarised, light settings): 17 to 19 min each on 4 vCPUs (Intel Xeon).", "The learned potential PET-OMat, finite-difference Hessian to precondition DFT's relaxation, 3 runs (20 atoms): 8 to 9 s each on 4 vCPUs (Intel Xeon), summing to 25 s.", "VASP, LAK relaxation, 3 runs (20 atoms): from 14 min (8 k-points, 5 steps) to 15 min (24 k-points, 3 steps) on 16 vCPUs (AMD EPYC), summing to 43 min.", "VASP, LAK single point with band energies (20 atoms, 12 k-points, bands at 51 k-points): 19 min on 16 vCPUs (AMD EPYC).", "Together these used 19 vCPU-hours."]}}